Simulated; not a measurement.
{"formula": "PtC10N2H8Cl2F2", "space_group": "P-1", "property": "orbital make-up of the electronic states", "method": {"name": "r²SCAN+rVV10, with Löwdin's projections of the states", "program": "our DFT code", "known_error": "In our tests on 61 crystals, our DFT code and VASP agreed within 0.05 eV on a centre and 1 point on a share nine times in ten, but another choice of orbitals often changes a share by 10 to 60% of itself, and typically moves a centre by 0.1 eV, or by 0.3 for an early metal's d and 0.7 for a metal's p."}, "notes": ["Our DFT code projects the states on free atoms' orbitals, made orthogonal by Löwdin's method, and our own script averages over energy, so counts and shares are approximate.", "A shell's centre is the mean energy of the middle 80% of its filled states, over all its element's atoms, and its marks are the means around their 10% and 90% points. Its count includes its share of the bonds, so a formally empty shell has one too.", "Energies are from the valence-band top, and states are counted down to −12 eV. A shell may have gaps between its marks, so its centre is a mean and needn't be a level. Weight in a distant band can pull a mark far out, and the centre too.", "The shares of the highest filled and the lowest empty state are means over any states that are degenerate with them. Those within 0.3 eV can differ, since a flatter band nearby can outweigh that state.", "The rest of the states lies in shells that aren't named, such as most elements' outer s, or in no orbital, as between the atoms. Most metals' empty p shells aren't projected on, so their neighbours' counts and shares take in part of that weight.", "These states are calculated without spin–orbit coupling, which would split Pt 5d.", "The remaining notes are on the crystal's structure and ground state.", "In a crystal of molecules, the gap in r²SCAN+rVV10 was typically 35 to 45% narrower than by G₀W₀ in our tests.", "With spin–orbit coupling a gap in r²SCAN+rVV10 is usually too narrow, so it needn't be nearer the real one than the gap without."], "caution": "Some of these results are doubtful; see the notes after them.", "values": {"filled_shells": {"N 2p": {"electrons_per_atom": 3.5, "centre_eV": -6.15, "lower_mark_eV": -10.8, "upper_mark_eV": -2.7}, "H 1s": {"electrons_per_atom": 0.7, "centre_eV": -6.55, "lower_mark_eV": -10.3, "upper_mark_eV": -4.1}, "Pt 5d": {"electrons_per_atom": 8.5, "centre_eV": -1.7, "lower_mark_eV": -5.3, "upper_mark_eV": -0.2}, "C 2p": {"electrons_per_atom": 2.7, "centre_eV": -5.7, "lower_mark_eV": -10.3, "upper_mark_eV": -1.8}, "Cl 3p": {"electrons_per_atom": 5.5, "centre_eV": -2.23, "lower_mark_eV": -4.4, "upper_mark_eV": -0.4}, "F 2p": {"electrons_per_atom": 5.3, "centre_eV": -6.57, "lower_mark_eV": -9.8, "upper_mark_eV": -3.6}}, "shares_within_0.3_eV_of_the_valence_band_top_percent": {"Pt 5d": 55, "Cl 3p": 43, "C 2p": 1, "the rest": 1}, "shares_within_0.3_eV_of_the_conduction_band_bottom_percent": {"C 2p": 68, "N 2p": 23, "Pt 5d": 2, "Cl 3p": 1, "the rest": 5}, "shares_of_the_highest_filled_state_percent": {"Pt 5d": 54, "Cl 3p": 44, "C 2p": 1, "the rest": 1}, "shares_of_the_lowest_empty_state_percent": {"C 2p": 66, "N 2p": 25, "Pt 5d": 2, "Cl 3p": 1, "the rest": 6}}, "structure": {"cell": {"a": 6.728, "b": 7.017, "c": 7.482, "alpha": 64.28, "beta": 63.52, "gamma": 80.8}, "sites": [["N", "2i", 0.1532, 0.2441, 0.7114], ["H", "2i", 0.0043, 0.4656, 0.8398], ["H", "2i", 0.1833, 0.7739, 0.4868], ["H", "2i", 0.3134, 0.0448, 0.5545], ["H", "2i", 0.4565, 0.7116, 0.1545], ["Pt", "1a", 0, 0, 0], ["C", "2i", 0.1183, 0.4446, 0.6931], ["C", "2i", 0.2219, 0.6152, 0.4957], ["C", "2i", 0.2933, 0.2076, 0.5349], ["C", "2i", 0.3698, 0.5823, 0.3113], ["C", "2i", 0.4047, 0.3742, 0.3371], ["Cl", "2i", 0.1342, 0.1307, 0.1613], ["F", "2i", 0.4482, 0.672, 0.8299]], "relaxed_in": "r²SCAN+rVV10", "starting_structure": "a measured one from the Crystallography Open Database"}, "ground_state": {"method": "r²SCAN+rVV10", "program": "our DFT code", "energy_above_hull_meV_per_atom": 280, "magnetic_order": "none"}, "notes_on_the_results": {"notes": ["What a shell has below the lowest energy that is counted, as in the 2s bands of N, O and F, is left out, so its count can be short. That limit may run through a band here, so the marks and centres of N 2p, H 1s and C 2p may depend on it."]}, "run_times": {"this_property": ["Our DFT code, r²SCAN+rVV10 single point with density of states (25 atoms, 4×4×4 k-mesh, 9×9×9 k-mesh for the density of states): 91 s on 16 vCPUs (Intel Xeon)."]}}